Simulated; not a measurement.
{"formula": "SrYAuS3", "space_group": "P2_1/m", "property": "relaxed structure and formation energy", "method": {"name": "r²SCAN", "program": "dft", "known_error": "On compounds other than oxides and halides in our tests, it missed measured formation enthalpies by 0.06 eV per atom and volumes by 1.6% on average. Its competing phases and elements may have used any of our builds. Put on one zero, their energies agreed within 0.13 meV per atom in nine of ten, but about one magnetic run in fifty ended in another state."}, "notes": ["DFT took every step of the relaxation. No distortion of lower symmetry was looked for, except any that an order of spins or orbitals brings, so the crystal may be unstable against one.", "The values with spin–orbit coupling rest on a further run, with no atom moved. All the others leave it out.", "The hull is built from a list of measured and predicted phases of these elements, in the same method. Most of those were relaxed by a learned potential and then loosely by DFT, which in a few left the potential's cell as it was.", "In our tests the cohesive energies of 22 transition metals missed by 0.4 eV per atom on average, and a compound carries its elements' errors in proportion.", "A label such as S1 counts that element's sites, in the structure's order.", "Our list of phases has no other structure of this formula, so none was compared.", "Its two gaps alone don't show whether spin–orbit coupling has inverted the bands."], "caution": "Some of these results are doubtful; see the notes after them.", "structure": {"cell": {"a": 7.714, "b": 3.986, "c": 9.595, "beta": 106.53}, "sites": [["Sr", "2e", 0.2515, 0.25, 0.2854], ["Y", "2e", 0.6893, 0.25, 0.1615], ["Au", "2e", 0.126, 0.25, 0.5844], ["S", "2e", 0.061, 0.25, 0.8277], ["S", "2e", 0.5701, 0.25, 0.8653], ["S", "2e", 0.6927, 0.25, 0.4568]], "relaxed_in": "r²SCAN", "before_relaxation": {"source": "a calculated one from the Open Quantum Materials Database", "space_group": "P2_1/m", "cell": {"a": 7.809, "b": 4, "c": 9.451, "beta": 105.48}, "sites": [["Sr", "2e", 0.2372, 0.25, 0.2754], ["Y", "2e", 0.6871, 0.25, 0.1613], ["Au", "2e", 0.1209, 0.25, 0.5875], ["S", "2e", 0.0685, 0.25, 0.8407], ["S", "2e", 0.5674, 0.25, 0.861], ["S", "2e", 0.7013, 0.25, 0.4625]]}}, "values": {"formation_energy_eV_per_atom": -1.788, "energy_above_hull_meV_per_atom": 86, "cohesive_energy_eV_per_atom": 4.82, "band_gap_eV": 0.32, "gap_is_direct": true, "least_direct_gap_eV": 0.32, "density_g_per_cm3": 5.51, "volume_Å3_per_atom": 23.57, "magnetic_order": "none", "formation_energy_with_spin_orbit_eV_per_atom": -1.786, "band_gap_with_spin_orbit_eV": 0.28, "least_direct_gap_with_spin_orbit_eV": 0.28, "dimensions_of_bonding": 3, "is_polar": false, "nearest_neighbours_Å": {"Au–S": 2.52, "Y–S": 2.73, "Sr–S": 3.01}, "neighbours": {"Sr": "7 S at 3.01 to 3.33 Å and 1 Au at 3.28 Å", "Y": "6 S at 2.73 to 2.83 Å and 2 Au at 3.16 Å [YS₆ octahedron, angles 83 to 99°]", "Au": "4 S (1 at 2.52, 2 at 2.53 and 1 at 3.22 Å), 2 Au at 2.93 Å, 2 Y at 3.16 Å and 1 Sr at 3.28 Å [1 more S at 3.71 Å]", "S1": "1 Au at 2.52 Å, 2 Y at 2.75 Å and 2 Sr at 3.08 Å", "S2": "3 Y (1 at 2.73 and 2 at 2.78 Å) and 2 Sr at 3.01 Å", "S3": "3 Au (2 at 2.53 and 1 at 3.22 Å), 1 Y at 2.83 Å and 3 Sr (2 at 3.11 and 1 at 3.33 Å)"}, "shortest_distances_of_other_pairs_Å": {"Sr–Y": 3.89, "Sr–Sr": 3.99, "Y–Y": 3.99}, "lowest_mixture_of_other_formulas": [{"formula": "SrY2S4", "space_group": "Pnma", "share_of_atoms": 0.583, "formation_energy_eV_per_atom": -2.462, "structure_is_from": "the Materials Project"}, {"formula": "SrAu2S2", "space_group": "I4_1/amd", "share_of_atoms": 0.417, "formation_energy_eV_per_atom": -1.051, "structure_is_by_analogy": true}], "energy_above_that_mixture_meV_per_atom": 86}, "notes_on_the_results": {"notes": ["With a gap as narrow as this crystal's, r²SCAN can put the wrong valley lowest, as it does in Ge.", "Through its 7 S, Sr shares faces with 2 Sr and 1 Y, edges with 2 Sr, 1 Y and 3 Au, and corners with 8 Y and 5 Au. Through its 6 S, Y shares a face with 1 Sr, edges with 1 Sr, 4 Y and 2 Au, and corners with 8 Sr and 1 Au. Through its 4 S, Au shares edges with 3 Sr, 2 Y and 2 Au, and corners with 5 Sr, 1 Y and 2 Au (Au–S–Au 104°).", "Started from a learned potential's guess instead, DFT relaxes the crystal into another form, which isn't clearly lower.", "The formation energy is relative to fcc Sr (ferromagnetic in r²SCAN, unlike the real metal; the moments lower that metal by about 8 meV per Sr atom), hcp Y (ferromagnetic in r²SCAN, unlike the real metal; the moments lower that metal by about 40 meV per Y atom), fcc Au and orthorhombic S₈.", "No moments survive from a start with parallel spins.", "The band gap is direct, at Γ.", "In r²SCAN, a gap as narrow as this crystal's is often half the real one, or less."]}, "run_times": {"relaxation_and_ground_state": ["The learned potential PET-MAD, first guess at the structure, which DFT may not use (12 atoms): 12 s on 4 vCPUs (AMD EPYC).", "r²SCAN single point, 11 runs (12 atoms): from 8 s (48 k-points, light settings) to 20 s (144 k-points) on 4 vCPUs (AMD EPYC), summing to 2.8 min.", "r²SCAN single point (12 atoms, 192 k-points): 9 s on 16 vCPUs (AMD EPYC).", "r²SCAN relaxation, 2 runs (12 atoms): 9 s (60 k-points, 4 steps) and 18 s (144 k-points, 8 steps) on 16 vCPUs (AMD EPYC).", "r²SCAN relaxation (12 atoms, 36 k-points, 5 steps): 24 s on 4 vCPUs (AMD EPYC).", "r²SCAN single point with band energies (12 atoms, 80 k-points, bands at 137 k-points): 13 s on 16 vCPUs (AMD EPYC).", "r²SCAN single point with band energies (12 atoms, 80 k-points, bands at 5 k-points): 13 s on 4 vCPUs (AMD EPYC).", "r²SCAN+SOC single point with band energies, 2 runs (12 atoms, 48 k-points): 11 s (bands at 11 k-points) and 13 s (with a search for the band edges over many further k-points) on 16 vCPUs.", "Together these used 34 vCPU-minutes."]}}